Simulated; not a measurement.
{"formula": "NiAu3Zn6", "space_group": "P2_1/m", "property": "Mössbauer parameters", "of": {"nucleus": "197Au"}, "method": {"name": "r²SCAN", "program": "dft", "known_error": "Those of linear gold(I) were 11 to 38% too small, and those of square-planar gold(III) up to 1.9 mm/s off, most of all where the measured one is near zero."}, "notes": ["Spin–orbit coupling is left out, which can move the gradients at and beside Au. In our tests it moved some heavy elements' by next to nothing, and Bi's in Bi₂Se₃ by over half.", "The line was fitted to shifts from −1.47 to +2.45 mm/s, so one outside that range may be further off."], "structure": {"cell": {"a": 7.356, "b": 4.398, "c": 9.644, "beta": 111.1}, "sites": [["Ni", "2e", 0.1091, 0.25, 0.0721], ["Au", "2e", 0.3366, 0.25, 0.8811], ["Au", "2e", 0.7061, 0.25, 0.4815], ["Au", "2e", 0.9152, 0.25, 0.2707], ["Zn", "2e", 0.1089, 0.25, 0.5728], ["Zn", "2e", 0.2961, 0.25, 0.3535], ["Zn", "2e", 0.4854, 0.25, 0.1737], ["Zn", "2e", 0.5016, 0.25, 0.6648], ["Zn", "2e", 0.7389, 0.25, 0.9733], ["Zn", "2e", 0.9251, 0.25, 0.7974]], "relaxed_in": "r²SCAN", "starting_structure": "a calculated one from the Alexandria database"}, "values": {"sites": {"Au1": {"isomer_shift_mm_per_s": null, "quadrupole_splitting_mm_per_s": -0.88, "Vzz_1e21_V_per_m2": -8.23, "asymmetry": 0.24, "Vzz_axis": "along its bonds to Ni and Zn"}, "Au2": {"isomer_shift_mm_per_s": null, "quadrupole_splitting_mm_per_s": 0.54, "Vzz_1e21_V_per_m2": 4.93, "asymmetry": 0.42, "Vzz_axis": "at 82° to its shortest bond (to Zn)"}, "Au3": {"isomer_shift_mm_per_s": null, "quadrupole_splitting_mm_per_s": -1.06, "Vzz_1e21_V_per_m2": -9.49, "asymmetry": 0.59, "Vzz_axis": "towards a neighbouring Ni"}}}, "ground_state": {"method": "r²SCAN", "program": "dft", "energy_above_hull_meV_per_atom": 38, "magnetic_order": "none"}, "notes_on_the_results": {"notes": ["The parameters are for atoms at rest. Velocities are for the γ ray of 77.3 keV. The splitting has the sign of eQVzz, for the ground level's tabulated quadrupole moment Q of +547 mb (Stone, IAEA, INDC(NDS)-0833, 2021). A site's number counts its element's sites in the structure's order.", "At Au1 the isomer shift comes out as +2.32 mm/s.", "At Au2 the isomer shift comes out as +3.03 mm/s.", "At Au3 the isomer shift comes out as +2.19 mm/s.", "By Löwdin's projections in the DFT code, Au1's d orbitals hold 9.77 electrons, and dxy + dx²−y² − (dxz + dyz)/2 − dz² is +0.02, with z along the axis of Vzz; Au2's d orbitals hold 9.77 electrons, and dxy + dx²−y² − (dxz + dyz)/2 − dz² is −0.01, with z along the axis of Vzz; Au3's d orbitals hold 9.78 electrons, and dxy + dx²−y² − (dxz + dyz)/2 − dz² is 0.00, with z along the axis of Vzz. These counts move charge from anions to cations, so they compare only between sites with like neighbours, and to about 0.03 electron. A positive imbalance makes Vzz more positive, but uneven p orbitals, which aren't counted, often outweigh it.", "The isomer shift is against a source in Pt, from the density at the nucleus by a straight line that is fitted to the measured shifts of 12 sites. It misses those by nearly a fifth of their range, so the shift isn't given as a value."]}, "run_times": {"this_property": ["r²SCAN single point with electric field gradients (20 atoms, 630 k-points): 1.7 min on 16 vCPUs (Intel Xeon).", "r²SCAN single point with electric field gradients on a coarser k-mesh as a check (20 atoms, 320 k-points): 66 s on 4 vCPUs (Intel Xeon).", "r²SCAN single point (20 atoms, 320 k-points): 97 s on 16 vCPUs (Intel Xeon).", "Together these used 57 vCPU-minutes."]}}